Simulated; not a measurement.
{"material": "amorphous Zn₀.₉Hf₀.₁O₁.₁ on Ge", "family": "amorphous insulators on silicon, germanium and other cubic channels", "design": {"channel": "Ge", "host": "Zn", "guest": "Hf", "share": 0.1, "nitrogen": 0}, "what": "one periodic stack of amorphous Zn₀.₉Hf₀.₁O₁.₁ and Ge(001), with two interfaces", "formula": "Hf8Zn70Ge88O102", "method": "A stack is periodic, with two abrupt interfaces on Ge(001), and has no native oxide, interlayer, hydrogen or fixed charge. The insulator has just enough extra anions to take the electrons of the faces' cut bonds. The insulator was melted and quenched between the faces by the learned potential PET-MAD, with every mass set to 25 u, under restraints that keep the channel whole, its back bonds free of anions, the anions apart and the film unpolarised. Then r²SCAN relaxed it for up to about eight steps at one k-point, with the channel's inner planes held, and lined up the two sides by the potentials at their atoms. The insulator's edges are medians over 6 cells of the glass alone, which PET-MAD quenched and r²SCAN relaxed. They are from PBE0 with 1/ε∞ of exact exchange, in one snapshot of PET-MAD's zero-point and 300 K vibrations. The channel's edges are HSE06's at r²SCAN's lattice, with the valence edge raised as spin–orbit coupling raises r²SCAN's. The code is our DFT code, but for the channel's lattice and spin–orbit shift and the glass's ε∞, which are VASP's.", "check_against_measurements": {"summary": "This method failed its check, against internal photoemission from one group on 12 channels and photoemission from seven groups on silicon. Between channels, a change in the insulator's conduction edge over the channel's valence edge was 0.68 eV off (root mean square), where 0.5 was allowed and predicting no change gives 0.70. A change of insulator was 0.69 eV off for electrons, against 0.64, and 0.87 for holes, against 0.92. Without silica, both were about twice as far off as predicting no change. Against internal photoemission, the conduction edges of insulators other than silica lay 0.5 eV too low on silicon, on average, and 0.5 eV too high on germanium. Barriers for holes were 0.7 eV too high on average, and Al₂O₃'s and HfO₂'s on silicon 0.9 to 2.3 eV too high. Nine of the alloy channels weren't compared, SiGe among them. The channel's gap, which the barrier for electrons subtracts, is unchecked, as are the density, the permittivity and the bonds.", "properties": {}}, "caveats": ["The potential feels no long-range field, and it sets where the ions near the interface end up, and so the interface's dipole. Melting eight pairs again in r²SCAN moved their mean barriers by up to 0.7 eV, and the standard errors leave that out.", "A stack has a gap if r²SCAN gives it over 0.3 eV at its one k-point. The others are averaged in, and the mean is unsound if they are the majority.", "By our own rule, a cell is partly crystallised if its cations' strongest Bragg peak is over half a perfect crystal's. Glassy ones have 0.15 to 0.4 of it, and some lie between.", "The hybrid's gaps of these glasses can miss those of real films by about 2 eV either way. Silica's is 9.9 eV against a measured 8.9 (Afanas'ev and Stesmans, 2000)."], "this_stack": {"electron_barrier_ev": 0.643, "hole_barrier_ev": 2.118, "r2scan_gap_at_one_k_point_ev": 0.021}, "mean_of_all_stacks": {"electron_barrier_ev": 0.421, "hole_barrier_ev": 2.34, "percent_with_a_gap": 80.0}, "partly_crystallised": false, "strongest_bragg_peak_of_the_cations": 0.234, "mean_atom_of_the_channel_faces": {"bonds_to_insulator_anions": 2.062, "bonds_to_insulator_cations": 0.062, "bonds_along_the_face": 0.125, "share_with_under_four_bonds": 0.0}, "largest_force_left_ev_angstrom": 0.081, "quench_ps": 15.9, "structure_from_learned_potential": {"lattice_angstrom": [[11.361, 0.0, 0.0], [0.0, 11.361, 0.0], [0.0, 0.0, 33.684]], "sites_fractional": [["Ge", 0.9976, 0.9788, 0.419], ["Ge", 0.2752, 0.2764, 0.4221], ["Ge", 0.0287, 0.5139, 0.4243], ["Ge", 0.2374, 0.7291, 0.4268], ["Ge", 0.5042, 0.0251, 0.4223], ["Ge", 0.7345, 0.2256, 0.42], ["Ge", 0.4871, 0.4856, 0.424], ["Ge", 0.7793, 0.7689, 0.4252], ["Ge", 0.1325, 0.3796, 0.3797], ["Ge", 0.3787, 0.1357, 0.378], ["Ge", 0.1368, 0.8677, 0.3798], ["Ge", 0.377, 0.6255, 0.3821], ["Ge", 0.6287, 0.3778, 0.3815], ["Ge", 0.8792, 0.1194, 0.3793], ["Ge", 0.6263, 0.8777, 0.3848], ["Ge", 0.8821, 0.6235, 0.383], ["Ge", 0.0028, 0.2522, 0.3391], ["Ge", 0.2538, 0.0026, 0.3384], ["Ge", 0.0026, 0.7491, 0.3384], ["Ge", 0.254, 0.5038, 0.3375], ["Ge", 0.5048, 0.2568, 0.3369], ["Ge", 0.7487, 0.9975, 0.3384], ["Ge", 0.5025, 0.7524, 0.3405], ["Ge", 0.754, 0.5028, 0.3396], ["Ge", 0.125, 0.125, 0.2951], ["Ge", 0.375, 0.375, 0.2951], ["Ge", 0.125, 0.625, 0.2951], ["Ge", 0.375, 0.875, 0.2951], ["Ge", 0.625, 0.125, 0.2951], ["Ge", 0.875, 0.375, 0.2951], ["Ge", 0.625, 0.625, 0.2951], ["Ge", 0.875, 0.875, 0.2951], ["Ge", 0.0, 0.0, 0.253], ["Ge", 0.25, 0.25, 0.253], ["Ge", 0.0, 0.5, 0.253], ["Ge", 0.25, 0.75, 0.253], ["Ge", 0.5, 0.0, 0.253], ["Ge", 0.75, 0.25, 0.253], ["Ge", 0.5, 0.5, 0.253], ["Ge", 0.75, 0.75, 0.253], ["Ge", 0.125, 0.375, 0.2108], ["Ge", 0.375, 0.125, 0.2108], ["Ge", 0.125, 0.875, 0.2108], ["Ge", 0.375, 0.625, 0.2108], ["Ge", 0.625, 0.375, 0.2108], ["Ge", 0.875, 0.125, 0.2108], ["Ge", 0.625, 0.875, 0.2108], ["Ge", 0.875, 0.625, 0.2108], ["Ge", 0.0, 0.25, 0.1686], ["Ge", 0.25, 0.0, 0.1686], ["Ge", 0.0, 0.75, 0.1686], ["Ge", 0.25, 0.5, 0.1686], ["Ge", 0.5, 0.25, 0.1686], ["Ge", 0.75, 0.0, 0.1686], ["Ge", 0.5, 0.75, 0.1686], ["Ge", 0.75, 0.5, 0.1686], ["Ge", 0.125, 0.125, 0.1265], ["Ge", 0.375, 0.375, 0.1265], ["Ge", 0.125, 0.625, 0.1265], ["Ge", 0.375, 0.875, 0.1265], ["Ge", 0.625, 0.125, 0.1265], ["Ge", 0.875, 0.375, 0.1265], ["Ge", 0.625, 0.625, 0.1265], ["Ge", 0.875, 0.875, 0.1265], ["Ge", 0.9993, 0.0022, 0.0843], ["Ge", 0.2479, 0.2509, 0.0834], ["Ge", 0.9927, 0.5035, 0.0807], ["Ge", 0.2469, 0.7551, 0.0858], ["Ge", 0.4987, 0.0049, 0.0822], ["Ge", 0.7516, 0.2507, 0.0807], ["Ge", 0.5094, 0.493, 0.0858], ["Ge", 0.7484, 0.751, 0.0846], ["Ge", 0.1223, 0.3744, 0.0401], ["Ge", 0.3809, 0.1402, 0.0391], ["Ge", 0.1185, 0.8708, 0.0427], ["Ge", 0.3923, 0.6377, 0.0517], ["Ge", 0.6389, 0.3943, 0.0366], ["Ge", 0.8989, 0.1409, 0.0398], ["Ge", 0.6267, 0.876, 0.0419], ["Ge", 0.8664, 0.6362, 0.0373], ["Ge", 0.0659, 0.2415, 0.9808], ["Ge", 0.2526, 0.0004, 0.0042], ["Ge", 0.972, 0.7827, 0.9878], ["Ge", 0.2693, 0.5147, 0.0128], ["Ge", 0.4757, 0.302, 0.9952], ["Ge", 0.7682, 0.0001, 0.006], ["Ge", 0.5344, 0.713, 0.0028], ["Ge", 0.7117, 0.5756, 0.9853], ["Zn", 0.7224, 0.4888, 0.8127], ["O", 0.0513, 0.9003, 0.769], ["Zn", 0.3006, 0.3326, 0.7133], ["O", 0.1307, 0.6512, 0.5646], ["Zn", 0.3111, 0.9448, 0.6448], ["O", 0.5195, 0.8822, 0.7908], ["Zn", 0.2081, 0.9623, 0.8677], ["O", 0.6452, 0.469, 0.6267], ["Zn", 0.9964, 0.6566, 0.6549], ["O", 0.8806, 0.5434, 0.6865], ["O", 0.9501, 0.7648, 0.6983], ["O", 0.6231, 0.1235, 0.4417], ["O", 0.4674, 0.3178, 0.7015], ["Zn", 0.7164, 0.1388, 0.4964], ["O", 0.0227, 0.3904, 0.7859], ["O", 0.5359, 0.2626, 0.6163], ["O", 0.7175, 0.7474, 0.6461], ["O", 0.8849, 0.7342, 0.8808], ["Zn", 0.0322, 0.8094, 0.8943], ["O", 0.1312, 0.0653, 0.5874], ["O", 0.5262, 0.4952, 0.898], ["O", 0.8038, 0.2996, 0.595], ["Zn", 0.8105, 0.1436, 0.616], ["Zn", 0.5823, 0.2448, 0.8481], ["Zn", 0.778, 0.8268, 0.9248], ["O", 0.3868, 0.3748, 0.4392], ["O", 0.1954, 0.3626, 0.8515], ["Hf", 0.5612, 0.3222, 0.7519], ["O", 0.735, 0.9553, 0.8938], ["O", 0.7374, 0.7099, 0.4722], ["O", 0.0165, 0.485, 0.9046], ["Zn", 0.9392, 0.9515, 0.5007], ["O", 0.9609, 0.1779, 0.9464], ["Zn", 0.3972, 0.805, 0.8239], ["O", 0.0951, 0.6075, 0.832], ["Hf", 0.6332, 0.9249, 0.8478], ["Zn", 0.6337, 0.0271, 0.7078], ["Zn", 0.4479, 0.8791, 0.9245], ["Zn", 0.1103, 0.2329, 0.5788], ["O", 0.1267, 0.6253, 0.4431], ["Zn", 0.0752, 0.8643, 0.7133], ["O", 0.2983, 0.4279, 0.7779], ["Zn", 0.8844, 0.3632, 0.5043], ["O", 0.2058, 0.7858, 0.8946], ["O", 0.9107, 0.119, 0.7908], ["O", 0.623, 0.1935, 0.5408], ["Zn", 0.1409, 0.3689, 0.4999], ["Zn", 0.24, 0.6387, 0.704], ["O", 0.4382, 0.689, 0.6354], ["O", 0.0307, 0.9793, 0.8779], ["O", 0.6183, 0.0858, 0.8266], ["O", 0.9631, 0.6592, 0.9549], ["O", 0.2312, 0.0984, 0.9038], ["Zn", 0.3928, 0.154, 0.907], ["O", 0.7989, 0.9657, 0.7214], ["O", 0.9518, 0.2452, 0.7093], ["Zn", 0.236, 0.0588, 0.4772], ["Zn", 0.5725, 0.0881, 0.6305], ["Zn", 0.707, 0.8309, 0.5145], ["O", 0.5537, 0.8917, 0.5257], ["Hf", 0.2783, 0.2681, 0.8054], ["O", 0.3855, 0.4389, 0.9837], ["O", 0.1417, 0.0991, 0.9835], ["Zn", 0.7677, 0.8517, 0.6044], ["O", 0.0687, 0.3488, 0.6238], ["O", 0.6309, 0.1458, 0.749], ["O", 0.6961, 0.1523, 0.6674], ["O", 0.2854, 0.7579, 0.4755], ["Zn", 0.6431, 0.7573, 0.7783], ["O", 0.0656, 0.8638, 0.9533], ["O", 0.9864, 0.2624, 0.8653], ["O", 0.5045, 0.4564, 0.5577], ["O", 0.8445, 0.8823, 0.9768], ["Hf", 0.2847, 0.6813, 0.6008], ["Zn", 0.0229, 0.2337, 0.7625], ["O", 0.0186, 0.3295, 0.5406], ["O", 0.1959, 0.2209, 0.751], ["O", 0.797, 0.7574, 0.5561], ["Zn", 0.6901, 0.5554, 0.7333], ["O", 0.3408, 0.0037, 0.7501], ["O", 0.3963, 0.9849, 0.4567], ["O", 0.7251, 0.6735, 0.94], ["Zn", 0.4229, 0.5659, 0.9391], ["O", 0.5541, 0.4952, 0.7667], ["Zn", 0.5543, 0.7604, 0.6695], ["O", 0.6581, 0.6508, 0.8262], ["Hf", 0.0248, 0.4439, 0.8436], ["O", 0.6747, 0.0803, 0.9763], ["O", 0.2885, 0.535, 0.9049], ["O", 0.9636, 0.8314, 0.6165], ["O", 0.3635, 0.697, 0.737], ["Zn", 0.0674, 0.0339, 0.9326], ["O", 0.4093, 0.0559, 0.6191], ["Zn", 0.8648, 0.2412, 0.9037], ["O", 0.3687, 0.6878, 0.5465], ["Zn", 0.2537, 0.0939, 0.7113], ["Zn", 0.1979, 0.9915, 0.7835], ["Zn", 0.3309, 0.4028, 0.5613], ["O", 0.4972, 0.2635, 0.9449], ["O", 0.7824, 0.9918, 0.5115], ["O", 0.7459, 0.4397, 0.5277], ["O", 0.2146, 0.2295, 0.4679], ["O", 0.4142, 0.264, 0.8599], ["O", 0.5015, 0.0248, 0.9012], ["Zn", 0.4348, 0.5583, 0.5164], ["O", 0.2673, 0.4764, 0.513], ["Zn", 0.7857, 0.8077, 0.6969], ["O", 0.5371, 0.5437, 0.4702], ["Zn", 0.3681, 0.2346, 0.6306], ["O", 0.3845, 0.6337, 0.8299], ["Zn", 0.6251, 0.3747, 0.9223], ["Zn", 0.6163, 0.325, 0.6653], ["O", 0.6527, 0.7191, 0.7226], ["O", 0.1104, 0.6502, 0.7476], ["Zn", 0.4944, 0.0627, 0.7783], ["Hf", 0.6426, 0.3446, 0.5718], ["Zn", 0.1436, 0.482, 0.7587], ["Zn", 0.8535, 0.1078, 0.6951], ["Zn", 0.533, 0.6331, 0.8634], ["Zn", 0.1252, 0.7457, 0.7954], ["O", 0.1795, 0.1191, 0.8217], ["O", 0.0013, 0.4388, 0.4688], ["O", 0.6771, 0.3236, 0.8058], ["Zn", 0.1477, 0.2466, 0.8931], ["O", 0.0632, 0.0203, 0.4646], ["Zn", 0.0564, 0.9728, 0.6302], ["Zn", 0.3992, 0.8611, 0.5067], ["Zn", 0.942, 0.6298, 0.7366], ["O", 0.9505, 0.0991, 0.6465], ["O", 0.51, 0.8095, 0.872], ["O", 0.1569, 0.3221, 0.9468], ["O", 0.2432, 0.8513, 0.6034], ["Hf", 0.8662, 0.5751, 0.9118], ["O", 0.206, 0.6111, 0.9765], ["O", 0.1665, 0.6463, 0.6506], ["Zn", 0.4022, 0.5702, 0.7756], ["Zn", 0.9383, 0.4083, 0.5907], ["O", 0.437, 0.2272, 0.7834], ["Zn", 0.3685, 0.4145, 0.8775], ["Zn", 0.8695, 0.3859, 0.7018], ["O", 0.1727, 0.9591, 0.6799], ["Zn", 0.695, 0.5581, 0.494], ["O", 0.7983, 0.2593, 0.4665], ["O", 0.2862, 0.9844, 0.5258], ["O", 0.7594, 0.4597, 0.9483], ["Zn", 0.6486, 0.0909, 0.9218], ["Zn", 0.1574, 0.9169, 0.5565], ["O", 0.2435, 0.2127, 0.67], ["Zn", 0.7689, 0.5801, 0.6384], ["O", 0.8907, 0.8751, 0.4405], ["Zn", 0.492, 0.5348, 0.6156], ["Zn", 0.8829, 0.9494, 0.7741], ["Zn", 0.2388, 0.6443, 0.8627], ["O", 0.3176, 0.9135, 0.9661], ["Zn", 0.0683, 0.2238, 0.6633], ["Zn", 0.0084, 0.1056, 0.8394], ["O", 0.7661, 0.8654, 0.8087], ["Zn", 0.6152, 0.0238, 0.5513], ["O", 0.6997, 0.2408, 0.8954], ["O", 0.9163, 0.5764, 0.6049], ["Zn", 0.1799, 0.4623, 0.6445], ["O", 0.8493, 0.4986, 0.8551], ["Zn", 0.2138, 0.6441, 0.5142], ["Zn", 0.2237, 0.7714, 0.952], ["Hf", 0.9664, 0.7257, 0.5707], ["O", 0.8242, 0.601, 0.7753], ["O", 0.2014, 0.4639, 0.7021], ["O", 0.2872, 0.2501, 0.5771], ["O", 0.7045, 0.0093, 0.6006], ["O", 0.3181, 0.4934, 0.6108], ["Zn", 0.7482, 0.1672, 0.7926], ["O", 0.4606, 0.7269, 0.9552], ["O", 0.5132, 0.9185, 0.69], ["Zn", 0.8285, 0.7003, 0.8266], ["O", 0.2386, 0.861, 0.8198], ["Zn", 0.1508, 0.4943, 0.9367], ["Zn", 0.4194, 0.8546, 0.7352], ["O", 0.7023, 0.3868, 0.7148], ["O", 0.0285, 0.8442, 0.5306], ["Zn", 0.3144, 0.0835, 0.5705]]}, "structure_after_r2scan": {"lattice_angstrom": [[11.361, 0.0, 0.0], [0.0, 11.361, 0.0], [0.0, 0.0, 33.684]], "sites_fractional": [["Ge", 0.9928, 0.9774, 0.4189], ["Ge", 0.2728, 0.2737, 0.4217], ["Ge", 0.0237, 0.5127, 0.4232], ["Ge", 0.233, 0.7261, 0.4252], ["Ge", 0.5004, 0.024, 0.4219], ["Ge", 0.7302, 0.2237, 0.419], ["Ge", 0.4835, 0.4829, 0.4234], ["Ge", 0.7763, 0.7666, 0.4234], ["Ge", 0.1297, 0.3776, 0.3795], ["Ge", 0.3759, 0.1335, 0.3773], ["Ge", 0.1335, 0.8686, 0.3798], ["Ge", 0.3749, 0.6236, 0.3815], ["Ge", 0.6268, 0.3775, 0.3811], ["Ge", 0.8761, 0.1185, 0.3791], ["Ge", 0.6228, 0.8764, 0.3846], ["Ge", 0.8792, 0.6226, 0.3816], ["Ge", 0.0008, 0.2503, 0.3385], ["Ge", 0.2517, 0.0009, 0.3377], ["Ge", 0.0018, 0.7485, 0.3379], ["Ge", 0.2521, 0.5018, 0.3372], ["Ge", 0.503, 0.2556, 0.3367], ["Ge", 0.7468, 0.9958, 0.3382], ["Ge", 0.501, 0.7507, 0.3397], ["Ge", 0.7522, 0.5011, 0.3385], ["Ge", 0.125, 0.125, 0.2951], ["Ge", 0.375, 0.375, 0.2951], ["Ge", 0.125, 0.625, 0.2951], ["Ge", 0.375, 0.875, 0.2951], ["Ge", 0.625, 0.125, 0.2951], ["Ge", 0.875, 0.375, 0.2951], ["Ge", 0.625, 0.625, 0.2951], ["Ge", 0.875, 0.875, 0.2951], ["Ge", 0.0, 0.0, 0.253], ["Ge", 0.25, 0.25, 0.253], ["Ge", 0.0, 0.5, 0.253], ["Ge", 0.25, 0.75, 0.253], ["Ge", 0.5, 0.0, 0.253], ["Ge", 0.75, 0.25, 0.253], ["Ge", 0.5, 0.5, 0.253], ["Ge", 0.75, 0.75, 0.253], ["Ge", 0.125, 0.375, 0.2108], ["Ge", 0.375, 0.125, 0.2108], ["Ge", 0.125, 0.875, 0.2108], ["Ge", 0.375, 0.625, 0.2108], ["Ge", 0.625, 0.375, 0.2108], ["Ge", 0.875, 0.125, 0.2108], ["Ge", 0.625, 0.875, 0.2108], ["Ge", 0.875, 0.625, 0.2108], ["Ge", 0.0, 0.25, 0.1686], ["Ge", 0.25, 0.0, 0.1686], ["Ge", 0.0, 0.75, 0.1686], ["Ge", 0.25, 0.5, 0.1686], ["Ge", 0.5, 0.25, 0.1686], ["Ge", 0.75, 0.0, 0.1686], ["Ge", 0.5, 0.75, 0.1686], ["Ge", 0.75, 0.5, 0.1686], ["Ge", 0.125, 0.125, 0.1265], ["Ge", 0.375, 0.375, 0.1265], ["Ge", 0.125, 0.625, 0.1265], ["Ge", 0.375, 0.875, 0.1265], ["Ge", 0.625, 0.125, 0.1265], ["Ge", 0.875, 0.375, 0.1265], ["Ge", 0.625, 0.625, 0.1265], ["Ge", 0.875, 0.875, 0.1265], ["Ge", 0.998, 0.0024, 0.0841], ["Ge", 0.2464, 0.2505, 0.0835], ["Ge", 0.9924, 0.5025, 0.081], ["Ge", 0.2454, 0.7543, 0.0863], ["Ge", 0.4972, 0.0051, 0.0824], ["Ge", 0.7503, 0.2513, 0.0803], ["Ge", 0.5077, 0.4933, 0.0856], ["Ge", 0.7472, 0.751, 0.0844], ["Ge", 0.1188, 0.3715, 0.0398], ["Ge", 0.3749, 0.1356, 0.0387], ["Ge", 0.1147, 0.8668, 0.0428], ["Ge", 0.3879, 0.6363, 0.0513], ["Ge", 0.6348, 0.3919, 0.0356], ["Ge", 0.8905, 0.1338, 0.0385], ["Ge", 0.6205, 0.8727, 0.0418], ["Ge", 0.8614, 0.63, 0.0372], ["Ge", 0.05, 0.2302, 0.9824], ["Ge", 0.2448, 0.9954, 0.0039], ["Ge", 0.9632, 0.7745, 0.9867], ["Ge", 0.2643, 0.5117, 0.0133], ["Ge", 0.4685, 0.298, 0.9956], ["Ge", 0.7604, 0.9927, 0.0043], ["Ge", 0.5293, 0.708, 0.0021], ["Ge", 0.7042, 0.5691, 0.9855], ["Zn", 0.7111, 0.475, 0.8112], ["O", 0.0349, 0.8886, 0.7675], ["Zn", 0.2826, 0.3226, 0.7132], ["O", 0.1219, 0.6457, 0.5627], ["Zn", 0.3262, 0.924, 0.6492], ["O", 0.5032, 0.8682, 0.7891], ["Zn", 0.1936, 0.9579, 0.8656], ["O", 0.6342, 0.4614, 0.6248], ["Zn", 0.9837, 0.6503, 0.653], ["O", 0.8685, 0.5321, 0.6842], ["O", 0.9352, 0.7557, 0.6968], ["O", 0.6181, 0.1235, 0.4403], ["O", 0.4499, 0.3045, 0.6994], ["Zn", 0.711, 0.137, 0.4954], ["O", 0.0074, 0.3785, 0.7855], ["O", 0.5241, 0.2577, 0.6142], ["O", 0.7049, 0.7391, 0.6442], ["O", 0.8732, 0.7247, 0.8801], ["Zn", 0.0215, 0.8002, 0.8927], ["O", 0.1176, 0.0557, 0.5853], ["O", 0.5126, 0.4864, 0.8976], ["O", 0.7936, 0.2892, 0.5937], ["Zn", 0.8036, 0.1321, 0.6145], ["Zn", 0.5684, 0.2347, 0.8468], ["Zn", 0.769, 0.8192, 0.9232], ["O", 0.386, 0.3698, 0.4382], ["O", 0.1817, 0.352, 0.851], ["Hf", 0.543, 0.3096, 0.7499], ["O", 0.7196, 0.9448, 0.8918], ["O", 0.7332, 0.7059, 0.47], ["O", 0.0057, 0.4756, 0.9037], ["Zn", 0.9334, 0.9474, 0.5004], ["O", 0.9501, 0.167, 0.9455], ["Zn", 0.381, 0.7934, 0.8236], ["O", 0.0822, 0.5972, 0.831], ["Hf", 0.6194, 0.9135, 0.8458], ["Zn", 0.6107, 0.0167, 0.7043], ["Zn", 0.4365, 0.8705, 0.9235], ["Zn", 0.0996, 0.2241, 0.5775], ["O", 0.1225, 0.6231, 0.4414], ["Zn", 0.0634, 0.8519, 0.7119], ["O", 0.2787, 0.4139, 0.7753], ["Zn", 0.8775, 0.3609, 0.5035], ["O", 0.1948, 0.7776, 0.8938], ["O", 0.8935, 0.1063, 0.7897], ["O", 0.6137, 0.1869, 0.5392], ["Zn", 0.1326, 0.3644, 0.4987], ["Zn", 0.2232, 0.6264, 0.7026], ["O", 0.4273, 0.679, 0.6338], ["O", 0.0177, 0.9696, 0.8771], ["O", 0.6021, 0.0745, 0.825], ["O", 0.9557, 0.6498, 0.9541], ["O", 0.2164, 0.0924, 0.9034], ["Zn", 0.3784, 0.1468, 0.9064], ["O", 0.7767, 0.9547, 0.7199], ["O", 0.9341, 0.2336, 0.708], ["Zn", 0.2327, 0.0557, 0.4775], ["Zn", 0.5636, 0.085, 0.6258], ["Zn", 0.7013, 0.8268, 0.5119], ["O", 0.5469, 0.8834, 0.5236], ["Hf", 0.2609, 0.2565, 0.8048], ["O", 0.3788, 0.4344, 0.9842], ["O", 0.1322, 0.0914, 0.9834], ["Zn", 0.7556, 0.8423, 0.6024], ["O", 0.056, 0.3369, 0.6225], ["O", 0.6107, 0.1323, 0.7469], ["O", 0.6815, 0.1394, 0.6656], ["O", 0.2802, 0.7538, 0.4739], ["Zn", 0.6278, 0.7436, 0.7767], ["O", 0.0568, 0.8562, 0.9528], ["O", 0.9718, 0.253, 0.8648], ["O", 0.4946, 0.4487, 0.5558], ["O", 0.8353, 0.8734, 0.9758], ["Hf", 0.2734, 0.6756, 0.5998], ["Zn", 0.0047, 0.2216, 0.7613], ["O", 0.0106, 0.3232, 0.5388], ["O", 0.1774, 0.2065, 0.7506], ["O", 0.7869, 0.749, 0.5539], ["Zn", 0.6702, 0.5432, 0.7319], ["O", 0.3257, 0.9934, 0.7493], ["O", 0.3927, 0.9855, 0.4564], ["O", 0.7187, 0.6661, 0.9404], ["Zn", 0.4101, 0.5588, 0.9388], ["O", 0.5339, 0.4824, 0.7641], ["Zn", 0.542, 0.7464, 0.6687], ["O", 0.6422, 0.6364, 0.8243], ["Hf", 0.0116, 0.434, 0.8427], ["O", 0.6689, 0.0734, 0.9742], ["O", 0.2749, 0.5251, 0.9051], ["O", 0.9565, 0.8199, 0.6149], ["O", 0.3446, 0.6844, 0.7362], ["Zn", 0.058, 0.0254, 0.9318], ["O", 0.3997, 0.0497, 0.6192], ["Zn", 0.8513, 0.2312, 0.904], ["O", 0.3589, 0.6831, 0.5452], ["Zn", 0.2382, 0.083, 0.7101], ["Zn", 0.1813, 0.9804, 0.7819], ["Zn", 0.3215, 0.3929, 0.5597], ["O", 0.4867, 0.2576, 0.9453], ["O", 0.7754, 0.9878, 0.5087], ["O", 0.738, 0.4361, 0.5269], ["O", 0.2101, 0.2257, 0.467], ["O", 0.4011, 0.256, 0.8592], ["O", 0.4864, 0.0173, 0.9007], ["Zn", 0.4266, 0.5525, 0.5153], ["O", 0.2602, 0.4709, 0.5113], ["Zn", 0.7713, 0.7983, 0.695], ["O", 0.5316, 0.5429, 0.4694], ["Zn", 0.3552, 0.2257, 0.6306], ["O", 0.3688, 0.6211, 0.8294], ["Zn", 0.6135, 0.3663, 0.9217], ["Zn", 0.6018, 0.3167, 0.6636], ["O", 0.636, 0.7079, 0.7205], ["O", 0.0926, 0.639, 0.7462], ["Zn", 0.4765, 0.0514, 0.7775], ["Hf", 0.6337, 0.3385, 0.5704], ["Zn", 0.1241, 0.4706, 0.7564], ["Zn", 0.8374, 0.094, 0.6933], ["Zn", 0.5186, 0.6222, 0.8622], ["Zn", 0.1109, 0.7338, 0.794], ["O", 0.1653, 0.1056, 0.8212], ["O", 0.9941, 0.4398, 0.4679], ["O", 0.6617, 0.3116, 0.8034], ["Zn", 0.1305, 0.2418, 0.8948], ["O", 0.0576, 0.018, 0.4645], ["Zn", 0.0566, 0.9611, 0.6302], ["Zn", 0.3911, 0.8534, 0.5066], ["Zn", 0.9245, 0.6194, 0.7346], ["O", 0.9404, 0.0836, 0.646], ["O", 0.4957, 0.7998, 0.8706], ["O", 0.1393, 0.3154, 0.9486], ["O", 0.24, 0.8469, 0.6047], ["Hf", 0.8558, 0.5657, 0.9113], ["O", 0.1997, 0.6055, 0.9764], ["O", 0.154, 0.638, 0.6487], ["Zn", 0.3831, 0.5571, 0.7749], ["Zn", 0.9272, 0.3997, 0.5901], ["O", 0.4195, 0.2174, 0.7827], ["Zn", 0.3546, 0.4064, 0.8768], ["Zn", 0.8531, 0.3752, 0.7002], ["O", 0.1668, 0.9442, 0.6797], ["Zn", 0.6891, 0.5571, 0.4938], ["O", 0.7941, 0.2565, 0.4655], ["O", 0.2783, 0.9762, 0.5255], ["O", 0.7483, 0.452, 0.9481], ["Zn", 0.6347, 0.0816, 0.9202], ["Zn", 0.1502, 0.9053, 0.5562], ["O", 0.2282, 0.2034, 0.6694], ["Zn", 0.7583, 0.5714, 0.6368], ["O", 0.8873, 0.8713, 0.439], ["Zn", 0.4799, 0.5253, 0.6136], ["Zn", 0.8661, 0.9369, 0.7722], ["Zn", 0.224, 0.6334, 0.8628], ["O", 0.3085, 0.907, 0.966], ["Zn", 0.0533, 0.2129, 0.6625], ["Zn", 0.9923, 0.0969, 0.8388], ["O", 0.7509, 0.8515, 0.8072], ["Zn", 0.606, 0.0175, 0.5483], ["O", 0.6863, 0.2326, 0.894], ["O", 0.9055, 0.5681, 0.6027], ["Zn", 0.167, 0.4527, 0.6422], ["O", 0.8366, 0.4918, 0.8541], ["Zn", 0.2065, 0.6388, 0.5124], ["Zn", 0.2135, 0.7657, 0.9513], ["Hf", 0.9561, 0.7171, 0.5688], ["O", 0.8061, 0.5888, 0.7731], ["O", 0.1834, 0.453, 0.6999], ["O", 0.2759, 0.2413, 0.5763], ["O", 0.6957, 0.0007, 0.5979], ["O", 0.3059, 0.4861, 0.6088], ["Zn", 0.7307, 0.1534, 0.79], ["O", 0.4543, 0.7197, 0.9547], ["O", 0.4823, 0.9046, 0.6866], ["Zn", 0.8118, 0.6863, 0.8263], ["O", 0.2235, 0.8505, 0.8184], ["Zn", 0.1368, 0.4878, 0.9382], ["Zn", 0.4001, 0.8414, 0.7358], ["O", 0.6855, 0.3754, 0.7127], ["O", 0.0206, 0.8365, 0.5292], ["Zn", 0.2997, 0.0712, 0.5723]]}, "definitions": "The barrier for holes is the channel's valence edge less the insulator's, and that for electrons is the insulator's conduction edge less the channel's. By our own rule, the glass's valence edge passes over one filled level for every 20 anions, which in oxides usually puts it 0.2 to 0.7 eV under the highest, and with nitrogen can put it further. Its conduction edge passes over up to as many empty levels that are spread over fewer than ten atoms.", "run_times": ["r²SCAN and HSE06 on the channel's crystal in our DFT code (8 atoms): 44 s on 16 vCPUs (Intel Xeon).", "melt, quench and vibrations of the glass with PET-MAD, 6 runs (134 atoms): 1,139 to 3,505 s each on 4 vCPUs (AMD EPYC, Intel Xeon).", "r²SCAN relaxation of the glass in our DFT code, 6 runs (134 atoms): 157 to 312 s each on 16 vCPUs (AMD EPYC, Intel Xeon).", "levels of the glass in our DFT code, once with HSE06 and twice with dielectric-dependent PBE0, 6 runs (134 atoms): 590 to 1,061 s each on 16 vCPUs (AMD EPYC, Intel Xeon).", "melt and quench of the insulator on the channel with PET-MAD, 10 runs (268 atoms): 628 to 1,783 s each on 16 vCPUs (AMD EPYC, Intel Xeon).", "r²SCAN relaxation of the stack in our DFT code, 10 runs (268 atoms): 298 to 1,654 s each on 16 vCPUs (AMD EPYC, Intel Xeon)."]}